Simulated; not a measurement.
{"material": "amorphous SiO₂/largely crystalline HfO₂ with an oxide layer of 50% Ce and 50% Po", "family": "dipole layers between amorphous silica and largely crystalline hafnia", "design": {"dopant": "Ce", "codopant": "Po", "share": 50}, "added_cations_1e14_per_cm2": {"Ce": 3.63, "Po": 3.63}, "method": "Learned potentials made this structure. NEP89 quenched the two films, and PET-MAD relaxed them, and then, with every mass set to 25 u, melted the middle of the stack at 5000 K, held it at 3200 K for 4.5 ps, cooled it to 1400 K in 9 ps and then to 100 K, and relaxed it. r²SCAN at 500 eV (PAW, Γ point, dipole correction) then relaxed it for up to 12 steps, towards 0.12 eV/Å. Atoms tagged 0 stayed where the potentials put them, and those tagged 2 moved as one body. The undoped stacks' and crystalline oxides' values were calculated beforehand in the DFT code, with the same PAW files. A threshold shift is the vacuum step of a blank, which is the same stack with a layer of HfO₂, less this stack's.", "check_against_measurements": "This method missed its check: for six elements, differences between mean shifts were 0.32 V off, where 0.25 was allowed and predicting no change gives 0.44. That supports a large change's direction, and not its size. The other quantities are unchecked. No measured shift was compared for Ce. No measured shift was compared for Po.", "limits": "There is no silicon channel, gate metal or fixed charge, and the layer was put at the interface by hand. The potentials have no explicit long-range electrostatics. PET-MAD's energies favour large dipoles more than r²SCAN's do, so it probably exaggerates differences between layers. The slab's free faces can set its gap. The melt's height is fixed by an assumed volume for each oxide, which the added thickness mostly repeats.", "note": "This is one small glass. Its step scatters from glass to glass by 0.6 to 1.2 V, depending on the layer, so only the mean of many is a prediction. A state's shares are as the DFT code divides it among the atoms, and another division would give other shares.", "zero_of_the_shifts": "The blank only adds HfO₂ to HfO₂, which should shift nothing, yet its vacuum step lies 0.26 ± 0.05 V from that of the stack with no layer, for an unknown cause. So the zero of these shifts is unsure by about that much, and those from the blank were mostly more negative than the measured ones.", "threshold_shift_of_all_cells_V": {"mean": -0.741, "standard_error": 0.06, "cells": 122, "mean_from_the_stack_with_no_layer": -0.474}, "r2SCAN": {"vacuum_step_hafnia_less_silica_eV": -0.67, "slab_gap_eV": 1.254, "highest_filled_state_shares": {"O": 0.93, "Si": 0.0, "Hf": 0.06, "Ce": 0.01, "Po": 0.0}, "lowest_empty_state_shares": {"O": 0.03, "Si": 0.0, "Hf": 0.0, "Ce": 0.97, "Po": 0.0}, "threshold_shift_V": -1.02, "largest_force_left_eV_per_angstrom": 0.271, "dopants": {"Ce": {"effective_coordination_number": 5.45, "oxygen_bond_angstrom": 2.249, "share_of_its_oxygens_on_Si": 0.24, "share_of_its_oxygens_on_Hf": 0.76}, "Po": {"effective_coordination_number": 3.53, "oxygen_bond_angstrom": 2.055, "share_of_its_oxygens_on_Si": 0.5, "share_of_its_oxygens_on_Hf": 0.43}}, "Si_O_Si_bridges": 40, "oxygens_on_one_Si": 16, "O_O_bonds": 0}, "structure_from_the_learned_potentials": {"cell_angstrom": [10.5, 10.5, 30.0], "elements": "O O O O O O O O O Si O O Si Si O Si Si Si O O O O O O O Si O O O O O Si O O O O O O O O O O Si Si Si O Si O O O Si O O O Si Si O O Si Si Si O Si O Si Si O O Si O Si Si O Hf O O O O O O O Hf Hf O O O Hf Hf O Hf O O O Hf Hf O Hf O O O Hf O O O O O O Hf O O O O Hf O O Hf O Hf Hf O O O O Hf O Hf O O O O O Hf O Hf Hf O Hf Hf O Hf O Hf O O O O O O Ce Ce O Po O Po O Po Ce O O O O Po O O Ce O O O", "tags": "100100010010101110101101110110001101111000110010000000101110111110110000222121121221112121122211111112121211212221111122122112111222221221222122111111111111111111111111", "positions_angstrom": [[2.324, 2.783, 10.291], [7.977, 2.748, 7.11], [0.426, 9.484, 7.692], [2.538, 9.37, 12.524], [2.584, 2.646, 5.982], [4.185, 0.449, 6.444], [9.515, 9.741, 5.506], [1.665, 5.419, 10.165], [2.039, 4.202, 8.009], [7.746, 1.691, 8.306], [0.026, 9.449, 12.337], [6.371, 1.012, 7.849], [2.527, 1.297, 9.708], [0.568, 9.525, 6.066], [2.608, 4.387, 12.333], [5.38, 5.319, 9.938], [1.656, 4.046, 11.077], [9.56, 9.828, 8.48], [6.433, 10.492, 10.449], [1.297, 8.131, 5.568], [8.516, 6.025, 10.47], [4.058, 0.791, 9.866], [8.597, 4.931, 5.868], [8.025, 8.316, 11.766], [7.597, 2.19, 9.863], [2.861, 6.163, 17.178], [0.085, 3.268, 6.48], [4.695, 5.307, 13.743], [6.052, 6.709, 10.557], [8.351, 9.051, 7.725], [9.152, 0.88, 8.31], [5.559, 10.349, 7.102], [4.331, 2.778, 13.358], [8.825, 0.782, 16.069], [2.138, 6.81, 7.744], [1.528, 0.269, 10.486], [9.639, 9.224, 9.944], [6.815, 2.108, 12.397], [0.146, 3.632, 11.482], [9.245, 4.48, 8.452], [2.243, 1.184, 8.135], [7.773, 6.522, 7.82], [7.433, 6.831, 11.442], [3.713, 0.77, 17.016], [9.147, 3.828, 6.944], [1.614, 5.299, 5.686], [4.186, 4.255, 12.653], [8.038, 7.598, 5.483], [1.598, 0.23, 5.733], [6.657, 4.666, 9.079], [1.607, 3.85, 6.49], [4.051, 5.562, 9.002], [10.165, 6.702, 6.849], [6.602, 9.758, 5.962], [7.273, 1.198, 11.122], [1.216, 6.734, 6.409], [1.968, 3.796, 19.302], [9.964, 5.644, 13.411], [5.026, 9.984, 9.835], [2.69, 1.112, 6.565], [4.178, 9.289, 12.44], [7.65, 7.742, 15.919], [9.159, 9.439, 11.459], [4.456, 8.898, 10.887], [1.347, 10.377, 12.048], [8.066, 5.465, 9.0], [4.982, 4.388, 11.216], [8.594, 0.436, 11.676], [8.619, 6.443, 6.447], [5.19, 9.317, 8.334], [2.451, 5.576, 8.757], [8.099, 9.102, 6.113], [5.559, 3.836, 22.7], [4.089, 7.336, 24.087], [2.794, 2.089, 24.462], [3.539, 7.285, 16.193], [5.236, 9.086, 24.513], [2.494, 6.883, 18.593], [7.272, 6.06, 12.845], [8.089, 3.838, 22.51], [9.325, 5.09, 16.362], [6.676, 5.586, 22.991], [1.425, 2.089, 22.987], [9.769, 3.653, 19.088], [4.598, 2.045, 16.498], [2.638, 0.505, 15.78], [1.426, 9.088, 22.985], [0.514, 5.007, 15.067], [10.487, 2.086, 24.514], [3.611, 0.495, 20.39], [6.142, 5.581, 16.259], [2.794, 9.091, 24.46], [2.793, 5.592, 24.461], [4.089, 0.336, 24.09], [7.961, 4.03, 20.254], [4.175, 2.143, 21.144], [0.75, 2.274, 18.924], [6.74, 8.984, 20.854], [1.341, 5.703, 16.812], [1.696, 6.45, 14.255], [5.421, 3.813, 17.203], [2.839, 7.338, 22.503], [1.74, 9.001, 20.894], [5.234, 5.585, 24.512], [0.385, 2.414, 16.967], [8.044, 5.589, 24.466], [9.192, 9.08, 20.601], [3.715, 3.903, 20.365], [0.309, 3.839, 22.701], [9.302, 5.695, 20.498], [0.31, 7.338, 22.7], [10.488, 9.088, 24.513], [9.34, 7.338, 24.093], [7.174, 2.244, 20.852], [7.641, 9.967, 18.399], [5.718, 9.192, 18.648], [6.903, 5.596, 20.873], [0.263, 10.106, 20.143], [4.088, 3.835, 24.091], [8.089, 0.338, 22.508], [6.665, 7.311, 18.694], [8.045, 2.09, 24.467], [8.091, 7.337, 22.508], [7.814, 6.26, 17.241], [5.115, 3.485, 19.078], [6.676, 2.088, 22.992], [4.138, 8.93, 19.896], [7.391, 4.257, 18.163], [3.78, 4.884, 17.235], [2.839, 0.338, 22.504], [5.561, 0.338, 22.7], [9.342, 0.336, 24.091], [0.31, 0.338, 22.696], [1.424, 5.589, 22.987], [3.118, 7.293, 20.472], [5.236, 2.087, 24.517], [6.677, 9.087, 22.99], [7.662, 0.342, 20.302], [5.563, 7.337, 22.699], [9.339, 3.837, 24.094], [8.045, 9.09, 24.465], [8.027, 7.373, 20.312], [2.836, 3.838, 22.506], [10.486, 5.588, 24.515], [1.531, 1.324, 20.585], [5.61, 0.456, 19.63], [4.273, 5.764, 20.658], [0.374, 8.544, 15.732], [9.266, 9.368, 16.926], [0.404, 5.65, 19.094], [4.888, 0.164, 12.823], [0.999, 1.585, 14.95], [9.497, 1.214, 19.797], [2.196, 8.25, 14.867], [0.386, 10.054, 18.217], [9.012, 4.122, 12.635], [5.916, 6.807, 14.56], [4.658, 9.944, 17.113], [1.437, 1.23, 12.902], [4.548, 8.165, 13.528], [9.247, 7.249, 18.42], [5.721, 1.599, 14.151], [1.762, 3.419, 14.864], [1.52, 5.915, 20.869], [8.682, 2.86, 16.614], [6.809, 3.039, 15.587], [2.955, 1.062, 18.448], [9.664, 3.207, 14.402]]}, "structure_after_r2SCAN": {"cell_angstrom": [10.5, 10.5, 30.0], "elements": "O O O O O O O O O Si O O Si Si O Si Si Si O O O O O O O Si O O O O O Si O O O O O O O O O O Si Si Si O Si O O O Si O O O Si Si O O Si Si Si O Si O Si Si O O Si O Si Si O Hf O O O O O O O Hf Hf O O O Hf Hf O Hf O O O Hf Hf O Hf O O O Hf O O O O O O Hf O O O O Hf O O Hf O Hf Hf O O O O Hf O Hf O O O O O Hf O Hf Hf O Hf Hf O Hf O Hf O O O O O O Ce Ce O Po O Po O Po Ce O O O O Po O O Ce O O O", "tags": "100100010010101110101101110110001101111000110010000000101110111110110000222121121221112121122211111112121211212221111122122112111222221221222122111111111111111111111111", "positions_angstrom": [[2.299, 2.727, 10.271], [7.977, 2.748, 7.11], [0.426, 9.484, 7.692], [2.532, 9.234, 12.543], [2.584, 2.646, 5.982], [4.185, 0.449, 6.444], [9.515, 9.741, 5.506], [1.67, 5.386, 10.163], [2.039, 4.202, 8.009], [7.746, 1.691, 8.306], [0.034, 9.348, 12.303], [6.371, 1.012, 7.849], [2.554, 1.252, 9.702], [0.568, 9.525, 6.066], [2.576, 4.28, 12.318], [5.379, 5.329, 9.928], [1.636, 3.992, 11.046], [9.56, 9.828, 8.48], [6.46, 10.462, 10.456], [1.297, 8.131, 5.568], [8.508, 6.018, 10.472], [4.109, 0.814, 9.799], [8.597, 4.931, 5.868], [8.016, 8.292, 11.785], [7.606, 2.183, 9.868], [2.801, 5.971, 17.042], [0.085, 3.268, 6.48], [4.437, 5.776, 13.448], [6.047, 6.727, 10.525], [8.351, 9.051, 7.725], [9.152, 0.88, 8.31], [5.559, 10.349, 7.102], [4.592, 3.204, 13.643], [8.862, 0.608, 16.054], [2.138, 6.81, 7.744], [1.616, 0.155, 10.468], [9.619, 9.2, 9.932], [6.814, 2.031, 12.401], [0.112, 3.585, 11.424], [9.245, 4.48, 8.452], [2.243, 1.184, 8.135], [7.773, 6.522, 7.82], [7.414, 6.813, 11.437], [3.693, 0.569, 16.94], [9.147, 3.828, 6.944], [1.614, 5.299, 5.686], [4.154, 4.424, 12.632], [8.038, 7.598, 5.483], [1.598, 0.23, 5.733], [6.657, 4.666, 9.079], [1.607, 3.85, 6.49], [4.051, 5.562, 9.002], [10.165, 6.702, 6.849], [6.602, 9.758, 5.962], [7.297, 1.172, 11.114], [1.216, 6.734, 6.409], [1.856, 3.518, 19.173], [9.865, 5.534, 13.36], [5.041, 9.989, 9.832], [2.69, 1.112, 6.565], [4.161, 9.458, 12.459], [7.65, 7.638, 15.888], [9.158, 9.398, 11.452], [4.469, 8.962, 10.936], [1.368, 10.267, 12.025], [8.066, 5.465, 9.0], [4.974, 4.399, 11.204], [8.626, 0.412, 11.667], [8.619, 6.443, 6.447], [5.19, 9.317, 8.334], [2.451, 5.576, 8.757], [8.099, 9.102, 6.113], [5.509, 3.56, 22.616], [4.04, 7.061, 24.003], [2.744, 1.814, 24.378], [3.448, 7.183, 16.144], [5.186, 8.811, 24.429], [2.523, 6.541, 18.525], [7.207, 6.023, 12.817], [8.039, 3.562, 22.426], [9.266, 4.916, 16.253], [6.626, 5.311, 22.907], [1.375, 1.814, 22.904], [9.635, 3.334, 18.916], [4.581, 1.841, 16.395], [2.609, 0.351, 15.701], [1.377, 8.813, 22.901], [0.469, 4.863, 14.976], [10.438, 1.811, 24.43], [3.55, 0.252, 20.316], [6.107, 5.461, 16.072], [2.745, 8.816, 24.376], [2.743, 5.317, 24.377], [4.04, 0.061, 24.006], [7.915, 3.76, 20.188], [4.122, 1.91, 21.014], [0.642, 1.94, 18.83], [6.692, 8.714, 20.756], [1.255, 5.582, 16.703], [1.572, 6.37, 14.186], [5.345, 3.663, 17.061], [2.79, 7.063, 22.419], [1.68, 8.754, 20.794], [5.184, 5.31, 24.429], [0.36, 2.324, 16.861], [7.994, 5.314, 24.383], [9.152, 8.797, 20.448], [3.586, 3.662, 20.285], [0.259, 3.563, 22.617], [9.264, 5.402, 20.393], [0.26, 7.063, 22.616], [10.438, 8.812, 24.429], [9.29, 7.062, 24.009], [7.056, 2.005, 20.761], [7.583, 9.787, 18.328], [5.659, 8.954, 18.593], [6.86, 5.325, 20.769], [0.188, 9.92, 20.204], [4.038, 3.56, 24.007], [8.04, 0.062, 22.424], [6.622, 7.086, 18.595], [7.996, 1.814, 24.384], [8.041, 7.061, 22.425], [7.761, 6.074, 17.147], [4.931, 3.341, 18.897], [6.627, 1.813, 22.909], [4.073, 8.668, 19.792], [7.301, 4.092, 18.044], [3.694, 4.685, 16.874], [2.789, 0.063, 22.42], [5.512, 0.063, 22.617], [9.292, 0.061, 24.007], [0.261, 0.062, 22.613], [1.375, 5.314, 22.903], [3.084, 7.015, 20.408], [5.186, 1.811, 24.433], [6.628, 8.812, 22.906], [7.578, 0.11, 20.261], [5.514, 7.061, 22.616], [9.29, 3.562, 24.01], [7.995, 8.815, 24.382], [7.977, 7.094, 20.235], [2.787, 3.563, 22.422], [10.437, 5.313, 24.431], [1.488, 1.132, 20.547], [5.548, 0.198, 19.571], [4.228, 5.489, 20.621], [0.404, 8.511, 15.759], [9.222, 9.217, 16.952], [0.368, 5.333, 18.984], [4.463, 0.514, 12.664], [0.955, 1.449, 14.928], [9.405, 1.025, 19.918], [2.138, 8.126, 14.828], [0.347, 10.185, 18.256], [8.99, 4.002, 12.569], [5.9, 6.872, 14.505], [4.643, 9.745, 17.029], [1.393, 1.109, 12.88], [4.847, 8.611, 13.634], [9.205, 6.995, 18.33], [5.613, 1.587, 14.096], [1.707, 3.282, 14.762], [1.495, 5.629, 20.768], [8.644, 2.728, 16.567], [6.781, 2.858, 15.509], [2.943, 0.841, 18.37], [9.595, 3.047, 14.285]]}, "run_times": ["melt and quench of 2 cells with the learned potential PET-MAD, 64 runs (168 atoms): 2,161 to 6,933 s each on 4 vCPUs (AMD EPYC, Intel Xeon).", "r²SCAN relaxation, 127 runs (168 atoms): 713 to 6,654 s each on 16 vCPUs (AMD EPYC, Intel Xeon).", "HSE06 single point, 4 runs (168 atoms): 959 to 1,657 s each on 16 vCPUs (AMD EPYC, Intel Xeon).", "r²SCAN relaxation, with no result as it passed its time limit: 21,604 s on 16 vCPUs (Intel Xeon)."]}